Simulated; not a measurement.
{"formula": "ZnFeO(PO4)", "space_group": "Cc", "property": "magnetic ground state among collinear orders", "method": {"name": "r²SCAN+U (U = 2.5 eV on Fe)", "program": "dft", "known_error": "On oxides and halides with a U in our tests, it told rightly whether a magnet has a net moment or is an antiferromagnet in 158 of 184, missed measured ordered moments by 0.3 μB on average, and gave an order to 10 of 11 that really have none. Its competing phases and elements may have used one too. Put on one zero, their energies agreed within 0.13 meV per atom in nine of ten, but about one magnetic run in fifty ended in another state."}, "notes": ["The moments are spins alone, and a site's is that within a sphere whose radius is about 0.4 of its atom's shortest bond.", "A label such as O2 counts that element's sites, in the structure's order.", "In our tests on oxides, the gap in r²SCAN with a U missed measured ones by 0.5 eV on average, and was about as often too wide as too narrow."], "caution": "Some of these results are doubtful; see the notes after them.", "structure": {"cell": {"a": 7.364, "b": 8.032, "c": 7.07, "beta": 117.69}, "sites": [["Zn", "4a", 0, 0.188, 0], ["Fe", "4a", 0.002, 0.495, 0.2713], ["P", "4a", 0.0026, 0.1402, 0.5211], ["O", "4a", 0.0026, 0.4178, 0.0199], ["O", "4a", 0.0228, 0.2494, 0.355], ["O", "4a", 0.1828, 0.0135, 0.6231], ["O", "4a", 0.3208, 0.4847, 0.9152], ["O", "4a", 0.4831, 0.2532, 0.1912]], "relaxed_in": "r²SCAN+U (U = 2.5 eV on Fe)", "starting_structure": "a calculated one from the Alexandria database"}, "values": {"magnetic_order": "antiferromagnetic", "kind_of_order_is_decided_in_this_method": true, "net_moment_μB_per_formula_unit": 0.0, "site_moments_μB": {"Fe": [3.92, -3.92], "O2": [0.06, -0.06], "O3": [0.04, -0.04], "O4": [0.04, -0.04], "O5": [0.04, -0.04]}, "list_of_orders": [{"order": "the ground state's order (spins opposed in all of the Fe–Fe pairs at 3.56 Å, none at 5.42 Å and all at 5.45 Å)", "energy_meV_per_magnetic_atom": -108}, {"order": "spins opposed in all of the Fe–Fe pairs at 3.56 Å, all at 5.42 Å and none at 5.45 Å", "energy_meV_per_magnetic_atom": -106}, {"order": "spins opposed in all of the Fe–Fe pairs at 3.56 Å, half at 5.42 Å and half at 5.45 Å", "energy_meV_per_magnetic_atom": -100}, {"order": "spins opposed in half of the Fe–Fe pairs at 3.56 Å, half at 5.42 Å and all at 5.45 Å", "energy_meV_per_magnetic_atom": -57}, {"order": "parallel spins", "energy_meV_per_magnetic_atom": 0}]}, "ground_state": {"method": "r²SCAN+U", "program": "dft", "energy_above_hull_meV_per_atom": 38}, "notes_on_the_results": {"notes": ["By their coarse meshes of k-points, the list's energies can be several meV off.", "Spins are opposed in all of the Fe–Fe pairs at 3.54 Å. The spins form alternating (1 0 −1) layers, 3.1 Å apart.", "This is the lowest state found from 11 collinear starts. The list's distances and energies, per Fe, are from rougher runs with fewer k-points, on the structure relaxed from parallel spins. With the two compared states relaxed and with the full k-points, this state lies 112 meV per Fe below parallel spins. The list leaves out further states, from −56 up."]}}